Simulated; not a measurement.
{"formula": "UTiBr6", "space_group": "C2/m", "property": "Bader charges", "method": {"name": "r²SCAN+U+rVV10 (U = 1.4 eV on Ti), with Bader's analysis of the density", "program": "our DFT code", "known_error": "In our tests on over 100 crystals, our DFT code's and VASP's mean charges of an element differed by 0.01 e in the median, and by about 0.3 e at most, in perchlorates, where our DFT code's match a calculation with all the electrons."}, "notes": ["A Bader charge is not an oxidation state: in a salt it's usually smaller, and in an alloy it also counts how the atoms share the space.", "Our own script averages the atoms' charges, and gives any maximum of the density on a bond between two like atoms of a non-metal or metalloid to those atoms.", "The values leave out spin–orbit coupling.", "The remaining notes are on the crystal's structure and ground state.", "A partly filled 5f shell has several states in r²SCAN, and a calculation can end in one that is up to 0.1 eV per atom above the lowest, with another gap and another ranking of the magnetic orders.", "The ground state's moments on uranium are the spins alone, without the orbital moments that spin–orbit coupling brings. The real moments on uranium, and their order, may be quite different, or they may vanish.", "r²SCAN puts the filled 5f levels of uranium too high and the empty ones too low, so the real gap may be much wider than r²SCAN's, as it was by 1.5 to 2 eV in our tests of three dioxides.", "r²SCAN+U+rVV10 can choose the wrong magnetic order, or give one to a crystal that really has none."], "values": {"mean_charges_e": {"U": 2.17, "Ti": 1.58, "Br": -0.63}, "mean_basin_volumes_Å3": {"U": 20.5, "Ti": 11.9, "Br": 36.2}}, "structure": {"cell": {"a": 6.732, "b": 11.715, "c": 6.725, "beta": 109.16}, "sites": [["U", "2a", 0, 0, 0], ["Ti", "2d", 0, 0.5, 0.5], ["Br", "4i", 0.2547, 0, 0.7426], ["Br", "8j", 0.2363, 0.3366, 0.7388]], "relaxed_in": "r²SCAN+U+rVV10 (U = 1.4 eV on Ti)", "starting_structure": "a calculated one from the Alexandria database"}, "ground_state": {"method": "r²SCAN+U+rVV10", "program": "our DFT code", "energy_above_hull_meV_per_atom": 72, "magnetic_order": "antiferromagnetic"}, "run_times": {"this_property": ["Our DFT code, r²SCAN+U+rVV10 single point with Bader charges (16 atoms, 90 k-points, spin-polarised): 10 min on 16 vCPUs (Intel Xeon)."]}}